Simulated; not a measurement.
{"material": "amorphous Sn₅₁Zn₄₉ oxide", "family": "amorphous oxide semiconductors", "design": {"base": "Sn", "second": "Zn", "second_percent": 49, "third": null, "third_percent": 0, "fourth": null, "fourth_percent": 0}, "nominal_atomic_percent": {"O": 60.16, "Sn": 20.32, "Zn": 19.52}, "method": "One cell of this glass, which learned potentials quenched from the melt and DFT then relaxed. One cell's values scatter about the glass's. Springs kept the hot anions from pairing. So fast a quench leaves more disorder than a real glass has, and the composition may really crystallise or unmix. VASP then calculated the cells in r²SCAN+rVV10 at one k-point, without spin. A cell counts as relaxed if no force is over 0.15 eV/Å. A learned potential proposes how the ions follow a strain or a field, and directions in which it slides are pinned. That can leave one cell's modulus a fifth too high. The moduli are Voigt's averages, an upper bound. Neighbours are counted within 1.32 times the cation's usual distance to its three nearest anions, and their means are over the cations. The mean bond length averages each kind of bond's median. The formation energy is from the elements' crystals and molecules, whose runs had their own cutoff and k-meshes, with no correction. The electrons' responses are plain r²SCAN's. ε∞ is from our DFT code, by perturbation theory on a 3×3×3 mesh, with the cells as VASP had relaxed them. The ions' part of κ is VASP's, with Born charges from a finite field at one k-point. The spectrum is VASP's, of independent electrons on a 3×3×3 mesh, with the empty bands raised by HSE06's shift. Tauc's line is fitted where α is 30,000 to 200,000 per cm, and no gap is given where it ends well below the cells' lowest transitions. The index is at 633 nm, from our DFT code's ε∞, with that spectrum's dispersion.", "check_against_measurements": {"summary": "Against measurements on dense films and bulk glasses of oxides and oxynitrides, this method's mean error, and its root-mean-square error in a change, were: density 1% low and 5% (45 cases); Young's modulus 18% low and 21% (29 cases); index 1% high and 3% (34 cases); dielectric constant κ 3% low and 37% (76 cases); Tauc gap 13% low and 23% (31 cases, and 1 with no value). Over amorphous materials of all sorts, they were 1% high and 2% for 50 bond lengths, and 1% high and 13% for 53 coordination numbers. No formation energy or thermal conductivity was compared. Those cases had ε∞ from VASP's finite field at one k-point, so the index and κ with our DFT code's ε∞ haven't been compared with measurements.", "properties": {"density": {"bar": "met", "least_change_taken_as_resolved": "12%"}, "Young's modulus": {"bar": "missed, with an error in a change of 21% (23% among films), against a bar of 11% and 64% for predicting no change", "least_change_taken_as_resolved": "26%"}, "refractive index": {"bar": "missed, with an error in a change of 4.1% among films, against a bar of 3.5% and 19% for predicting no change", "least_change_taken_as_resolved": "7%"}, "dielectric constant κ": {"bar": "missed, with an error in a change of 37% (45% among films), against a bar of 15% and 90% for predicting no change", "least_change_taken_as_resolved": "57%"}, "mean bond length": {"bar": "missed, with an error in a change of 2.7% among films, against a bar of 2% and 22% for predicting no change", "least_change_taken_as_resolved": "4%"}, "mean coordination number": {"bar": "missed, with an error in a change of 13% (15% among films), against a bar of 10% and 69% for predicting no change", "least_change_taken_as_resolved": "17%"}}}, "atoms_in_the_cell": {"O": 60, "Sn": 20, "Zn": 20}, "density_g_per_cm3": 6.203, "youngs_modulus_gpa": 125.605, "mean_coordination": 5.1, "mean_bond_length_angstrom": 2.035, "formation_energy_ev_per_atom": -1.7, "static_dielectric_constant": 14.056, "refractive_index": 2.109, "bulk_modulus_gpa": 118.896, "shear_modulus_gpa": 47.437, "electronic_dielectric_constant": 4.222, "hse06_gap_between_levels_at_gamma_ev": 2.308, "failures": [], "structure_from_the_learned_potential": {"cubic_cell_side_angstrom": 10.762, "positions_angstrom": {"O": [[1.429, 6.321, 8.257], [2.029, 0.813, 2.999], [4.507, 4.335, 0.359], [6.992, 2.769, 10.224], [3.928, 9.86, 1.7], [1.32, 10.524, 0.684], [4.019, 7.924, 4.004], [1.327, 4.865, 0.044], [1.809, 7.6, 0.469], [4.599, 1.545, 10.705], [7.486, 8.34, 0.607], [5.536, 10.758, 4.893], [4.634, 7.051, 9.079], [0.454, 1.112, 6.793], [9.497, 9.765, 1.779], [8.277, 0.397, 9.557], [0.463, 3.988, 7.037], [2.254, 2.319, 0.379], [2.661, 4.728, 5.23], [7.495, 7.636, 8.465], [9.252, 6.125, 6.816], [1.307, 8.615, 3.01], [5.294, 2.617, 5.574], [4.724, 7.455, 1.187], [2.389, 3.469, 2.932], [10.718, 3.003, 4.486], [6.655, 0.337, 1.145], [9.646, 7.129, 1.12], [2.859, 1.923, 5.414], [4.79, 1.986, 2.688], [7.924, 6.42, 3.096], [8.535, 10.671, 6.843], [0.025, 10.591, 4.421], [10.483, 4.564, 2.398], [0.616, 8.83, 6.64], [2.442, 9.136, 8.997], [5.76, 8.854, 6.967], [8.363, 4.348, 4.717], [10.034, 1.598, 1.558], [5.853, 1.348, 7.831], [4.285, 6.369, 6.516], [6.552, 4.772, 7.771], [3.396, 9.924, 6.527], [2.141, 6.051, 2.554], [0.051, 6.363, 4.544], [0.239, 0.131, 9.155], [2.974, 1.229, 8.047], [10.085, 8.15, 9.319], [7.178, 5.677, 10.462], [6.726, 7.038, 5.469], [9.545, 5.286, 9.472], [8.464, 2.898, 7.607], [6.574, 9.1, 3.021], [9.083, 8.504, 4.394], [4.973, 4.807, 3.58], [7.443, 3.43, 2.207], [10.435, 2.7, 9.407], [5.58, 9.782, 9.742], [2.633, 3.916, 8.469], [8.234, 1.273, 3.835]], "Sn": [[9.551, 1.151, 8.061], [5.728, 9.225, 0.975], [0.522, 1.488, 10.717], [5.635, 8.76, 4.875], [1.661, 10.317, 7.538], [7.852, 4.216, 9.223], [6.289, 0.918, 9.764], [0.523, 6.136, 1.316], [0.654, 4.546, 8.945], [4.412, 0.896, 6.425], [1.069, 4.698, 3.973], [8.571, 7.139, 10.102], [8.39, 8.234, 2.45], [9.15, 2.993, 3.142], [8.73, 6.491, 4.952], [3.028, 7.964, 2.187], [3.935, 3.203, 4.192], [0.484, 10.391, 2.518], [5.974, 6.727, 7.462], [3.366, 1.025, 1.549]], "Zn": [[3.535, 2.628, 9.519], [5.25, 6.041, 10.673], [0.484, 8.383, 4.795], [1.866, 2.621, 7.052], [2.844, 4.259, 1.233], [7.531, 9.41, 7.794], [1.088, 1.409, 4.744], [10.583, 7.348, 7.584], [9.513, 4.104, 6.292], [0.764, 9.066, 10.201], [8.556, 0.406, 0.845], [4.099, 6.117, 4.646], [8.962, 10.608, 4.972], [6.818, 4.884, 3.314], [6.408, 0.902, 3.297], [2.802, 5.388, 7.14], [2.699, 7.188, 9.456], [5.865, 3.181, 1.095], [6.64, 3.003, 6.806], [4.324, 9.108, 8.358]]}}, "structure_relaxed_by_dft": {"cubic_cell_side_angstrom": 10.751, "positions_angstrom": {"O": [[1.423, 6.315, 8.249], [2.036, 0.803, 3.008], [4.5, 4.312, 0.335], [6.985, 2.769, 10.212], [3.922, 9.852, 1.689], [1.321, 10.509, 0.687], [4.009, 7.93, 3.996], [1.322, 4.857, 0.05], [1.818, 7.589, 0.47], [4.598, 1.541, 10.696], [7.477, 8.326, 0.604], [5.53, 10.75, 4.883], [4.631, 7.047, 9.074], [0.456, 1.117, 6.786], [9.479, 9.758, 1.789], [8.275, 0.405, 9.554], [0.471, 3.987, 7.027], [2.249, 2.316, 0.378], [2.664, 4.718, 5.22], [7.492, 7.625, 8.457], [9.236, 6.107, 6.811], [1.286, 8.598, 2.99], [5.298, 2.612, 5.557], [4.72, 7.442, 1.189], [2.383, 3.454, 2.923], [10.703, 3.004, 4.484], [6.644, 0.34, 1.146], [9.637, 7.127, 1.125], [2.859, 1.92, 5.414], [4.783, 1.991, 2.689], [7.92, 6.41, 3.085], [8.526, 10.661, 6.838], [0.012, 10.579, 4.418], [10.462, 4.558, 2.386], [0.623, 8.816, 6.633], [2.433, 9.126, 8.994], [5.759, 8.852, 6.955], [8.34, 4.339, 4.71], [10.031, 1.601, 1.561], [5.846, 1.357, 7.826], [4.282, 6.361, 6.507], [6.553, 4.772, 7.764], [3.389, 9.91, 6.508], [2.147, 6.038, 2.553], [0.042, 6.355, 4.521], [0.238, 0.126, 9.144], [2.976, 1.225, 8.043], [10.073, 8.138, 9.314], [7.174, 5.662, 10.457], [6.722, 7.031, 5.458], [9.541, 5.278, 9.472], [8.451, 2.891, 7.597], [6.568, 9.083, 3.019], [9.065, 8.494, 4.4], [4.96, 4.802, 3.563], [7.449, 3.436, 2.182], [10.422, 2.702, 9.397], [5.577, 9.767, 9.735], [2.636, 3.918, 8.461], [8.226, 1.28, 3.831]], "Sn": [[9.542, 1.153, 8.049], [5.724, 9.215, 0.976], [0.523, 1.482, 10.7], [5.63, 8.753, 4.867], [1.661, 10.302, 7.53], [7.85, 4.209, 9.213], [6.282, 0.917, 9.755], [0.523, 6.131, 1.314], [0.656, 4.542, 8.937], [4.412, 0.895, 6.42], [1.068, 4.692, 3.962], [8.56, 7.126, 10.093], [8.38, 8.223, 2.446], [9.14, 2.994, 3.133], [8.716, 6.478, 4.949], [3.024, 7.962, 2.184], [3.929, 3.203, 4.191], [0.479, 10.387, 2.518], [5.971, 6.721, 7.455], [3.364, 1.027, 1.551]], "Zn": [[3.55, 2.653, 9.525], [5.248, 6.026, 10.671], [0.476, 8.387, 4.788], [1.866, 2.619, 7.055], [2.848, 4.267, 1.235], [7.521, 9.406, 7.797], [1.082, 1.405, 4.749], [10.563, 7.338, 7.572], [9.509, 4.071, 6.273], [0.756, 9.052, 10.197], [8.548, 0.409, 0.845], [4.092, 6.116, 4.635], [8.928, 10.578, 4.962], [6.803, 4.879, 3.304], [6.405, 0.912, 3.296], [2.792, 5.385, 7.122], [2.693, 7.174, 9.448], [5.853, 3.158, 1.103], [6.626, 3.021, 6.791], [4.319, 9.091, 8.36]]}}, "run_times": ["r²SCAN response to a field in our DFT code, 4 runs (98 to 100 atoms): 26 to 33 s each on one H100."]}